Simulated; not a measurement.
{"formula": "CaPtSn", "space_group": "Pnma", "property": "orbital make-up of the electronic states", "method": {"name": "r²SCAN, with Löwdin's projections of the states", "program": "our DFT code", "known_error": "In our tests on 61 crystals, our DFT code and VASP agreed within 0.05 eV on a centre and 1 point on a share nine times in ten, but another choice of orbitals often changes a share by 10 to 60% of itself, and typically moves a centre by 0.1 eV, or by 0.3 for an early metal's d and 0.7 for a metal's p."}, "notes": ["Our DFT code projects the states on free atoms' orbitals, made orthogonal by Löwdin's method, and our own script averages over energy, so counts and shares are approximate.", "A shell's centre is the mean energy of the middle 80% of its filled states, over all its element's atoms, and its marks are the means around their 10% and 90% points. Its count includes its share of the bonds, so a formally empty shell has one too.", "Energies are from the Fermi level, and states are counted down to −12 eV, or −17 for Sn 5s and Sn 5p. A shell may have gaps between its marks, so its centre is a mean and needn't be a level. Weight in a distant band can pull a mark far out, and the centre too.", "Densities of states are of both spins, and are converged to about 5%, except beside narrow peaks and in dips. Those at the Fermi level are averaged over about 0.1 eV, so beside a steep edge they take in its tail.", "The rest of the states lies in shells that aren't named, such as most elements' outer s, or in no orbital, as between the atoms. Most metals' empty p shells aren't projected on, so their neighbours' counts and shares take in part of that weight.", "The empty d shell of Ca is projected on for the shares, and not for the counts.", "The d shell of Ca is wide enough to take in part of the neighbours' states, so its weight at the Fermi level can be too high.", "These states are calculated without spin–orbit coupling, which would split Pt 5d and Sn 5p."], "structure": {"cell": {"a": 7.352, "b": 4.607, "c": 7.93}, "sites": [["Ca", "4c", 0.0186, 0.25, 0.187], ["Pt", "4c", 0.2909, 0.25, 0.8961], ["Sn", "4c", 0.1681, 0.25, 0.5755]], "relaxed_in": "r²SCAN", "starting_structure": "a calculated one from the Materials Project"}, "values": {"filled_shells": {"Pt 5d": {"electrons_per_atom": 9.2, "centre_eV": -3.3, "lower_mark_eV": -4.4, "upper_mark_eV": -2.0}, "Sn 5s": {"electrons_per_atom": 1.6, "centre_eV": -7.68, "lower_mark_eV": -9.4, "upper_mark_eV": -2.3}, "Sn 5p": {"electrons_per_atom": 3.2, "centre_eV": -2.95, "lower_mark_eV": -5.3, "upper_mark_eV": -0.4}}, "states_at_the_fermi_level_per_eV_per_atom": 0.38, "mean_states_per_eV_per_atom_in_ranges_from_the_fermi_level": {"−1.5 to 0 eV": 0.49, "−0.3 to 0 eV": 0.42, "0 to 0.3 eV": 0.38, "0 to 1.5 eV": 0.35}, "shares_at_the_fermi_level_percent": {"Sn 5p": 43, "Ca 3d": 23, "Pt 5d": 17, "Sn 5s": 3, "the rest": 13}, "states_at_the_fermi_level_per_eV_per_atom_of_its_element": {"Ca 3d": 0.26, "Pt 5d": 0.19, "Sn 5s": 0.039, "Sn 5p": 0.49}}, "ground_state": {"method": "r²SCAN", "program": "our DFT code", "energy_above_hull_meV_per_atom": 0, "magnetic_order": "none"}, "notes_on_the_results": {"notes": ["Within 1.5 eV of the Fermi level the density of states, per eV and atom and averaged over about 0.1 eV, is highest (0.59) at −0.85 eV. It stays above half of that from −1.68 to +1.08 eV. Within 1.5 eV of the Fermi level it is lowest (0.24) at +1.40 eV."]}, "run_times": {"this_property": ["Our DFT code, r²SCAN single point with density of states, 2 runs (12 atoms, 200 k-points, 1,134-point k-mesh for the density of states): 23 to 32 s each on 16 vCPUs (AMD EPYC).", "Of these, the runs added for the analysis of the shells (methods run: r²SCAN) used 8.5 vCPU-minutes.", "Of these, the runs added for the analysis of the Fermi level (methods run: r²SCAN) used 6.1 vCPU-minutes.", "A calculation may also rest on runs that weren't added for it."]}}